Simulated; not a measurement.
{"formula": "ZnP2", "space_group": "P4_32_12", "property": "point defect", "of": {"defect": "P vacancy", "site": ["P", "8b", 0.0087, 0.0178, 0.374]}, "method": {"name": "DD-RSH-CAM supercell at one k-point, with the atoms held where r²SCAN left them after a search in PBEsol, and corrected for its size", "program": "VASP 6.6.1, with our DFT code for the band gap and the permittivities, and pydefect 0.10.1 for the correction", "known_error": "This sort of defect wasn't checked systematically, but donors' levels deeper than 0.1 eV were 0.4 eV from measured ones on average, and anion vacancies' 0.2 eV."}, "notes": ["The remaining notes are on the crystal's structure and ground state.", "The gap in r²SCAN is typically 20 to 30% too narrow, by our tests."], "caution": "Some of these results are doubtful; see the notes after them.", "structure": {"cell": {"a": 5.059, "c": 18.432}, "sites": [["Zn", "8b", 0.1374, 0.3457, 0.1991], ["P", "8b", 0.0087, 0.0178, 0.374], ["P", "8b", 0.1808, 0.6967, 0.441]], "relaxed_in": "r²SCAN", "starting_structure": "a measured one from the Crystallography Open Database"}, "values": {"host_band_gap_eV": 2.15, "stable_charges": [1, 0, -1], "transition_levels": [{"charges": "+1/0", "above_valence_band_eV": 1.12, "below_conduction_band_eV": 1.03}, {"charges": "0/-1", "above_valence_band_eV": 1.2, "below_conduction_band_eV": 0.96}]}, "ground_state": {"method": "r²SCAN", "program": "our DFT code", "energy_above_hull_meV_per_atom": 0, "magnetic_order": "none"}, "notes_on_the_results": {"notes": ["Charges from +3 to −1 were calculated, in a supercell of 96 atoms whose images lie 10.1 Å apart. There, at one mean-value k-point, away from Γ, VASP relaxed 15 defect structures with PBEsol, and then, with r²SCAN, the best at each charge that the defect held. A relaxation stops, often at its first step in the second functional, once it is predicted to gain under 4 meV more in the first or 8 meV in the second, and that gain is counted. One that runs out of steps may have up to 50 meV left. The size correction (after Kumagai and Oba) uses a static permittivity of 9.5 to 10.2 by axis. Of two sites it is on the one that is lowest at a charge of +1, by 0.15 eV in PBEsol. Its other charges were started only there, and on another site its levels may differ.", "VASP then ran DD-RSH-CAM on three of the defect's structures and on the perfect cell, with the atoms held. Those are the states that were stable in r²SCAN or might become so, and the hybrid hasn't tested any other charge. The valence-band top is the perfect cell's highest level, moved by r²SCAN's step from its k-point to the true top, and the gap of 2.2 eV is DD-RSH-CAM's by our DFT code. DD-RSH-CAM's share of exact exchange falls from 100% at short range to 11% at long range, which is the inverse of the crystal's electronic permittivity, and is half way between at 0.4 Å.", "As the Fermi level rises through the gap, the defect's charge goes from +1 to 0, then −1. (+1/0) lies 1.12 eV above the valence-band top and 1.03 eV below the conduction-band bottom. (0/−1) lies 1.20 eV above the valence-band top and 0.96 eV below the conduction-band bottom.", "Counting from the valence-band top, the study from r²SCAN's energies, in HSE06's gap of 2.1 eV, has (+1/0) at 0.76 eV; (0/−1) at 1.37 eV. That puts (+1/0) 1.38 eV and (0/−1) 0.78 eV below HSE06's conduction-band bottom.", "At a charge of +1, its 2 nearest P (at first 2.17 to 2.22 Å away) move about 0.45 Å inwards, and its 2 nearest Zn (at first 2.38 Å away) move about 0.45 Å outwards. At a charge of 0, with one unpaired electron and 49% of the atoms' spin on one P, its 2 nearest P (at first 2.17 to 2.22 Å away) move by up to 0.3 Å inwards, and its 2 nearest Zn (at first 2.38 Å away) move about 0.3 Å outwards. At a charge of −1, its 2 nearest P (at first 2.17 to 2.22 Å away) move about 0.2 Å inwards, and its 2 nearest Zn (at first 2.38 Å away) move by up to 0.3 Å outwards and 0.5 Å inwards.", "The charge 0 is stable by only 0.04 eV, which is within this method's error, so it may not be stable at all."]}, "run_times": {"this_property": ["Our DFT code, r²SCAN DFPT permittivity and Born charges with their ground state (24 atoms, 32 k-points, further k-points of its own for the field's response): 58 s on 16 vCPUs (AMD EPYC).", "Our DFT code, RPA@r²SCAN dielectric matrix at one q-point with its ground state (24 atoms, 4 k-points, 1,968 empty bands, 150 eV screening cutoff): 2.4 min on 16 vCPUs (AMD EPYC).", "Our DFT code, DD-RSH-CAM single point (24 atoms, 36 k-points): 3.0 min on 16 vCPUs (AMD EPYC).", "Our DFT code, DD-RSH-CAM's screened stand-in single point with band energies (24 atoms, 36 k-points, bands at 1 k-point): 3.3 min on 16 vCPUs (AMD EPYC).", "Our DFT code, r²SCAN single point (24 atoms, 32 k-points): 16 s on 4 vCPUs (AMD EPYC).", "Our DFT code, HSE06 single point with band energies (24 atoms, 36 k-points, bands at 1 k-point): 2.8 min on 16 vCPUs (AMD EPYC).", "Our DFT code, r²SCAN single point with band energies (24 atoms, 36 k-points, bands at 4 k-points): 17 s on 4 vCPUs (AMD EPYC).", "Our DFT code, r²SCAN DFPT Γ-point phonons, permittivity and Born charges with their ground state (24 atoms, 32 k-points, further k-points of its own for the field's response): 2.4 min on 16 vCPUs (AMD EPYC).", "pydefect, finite-size charge corrections, 16 runs: 2 to 3 s each on 4 vCPUs, summing to 36 s.", "Its runs, timed or not, include those on the perfect crystal, and the semilocal search for the defect's structures."]}}